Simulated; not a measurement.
{"material": "amorphous Y₀.₆Al₀.₄O₁.₅ on GaN", "family": "amorphous insulators on GaN and silicon carbide", "design": {"channel": "GaN", "host": "Y", "guest": "Al", "share": 0.4, "nitrogen": 0}, "what": "band alignment of amorphous Y₀.₆Al₀.₄O₁.₅ on GaN(0001)", "method": "The line-up is the mean of 10 stacks in r²SCAN, and the insulator's edges are the median of 6 vibrating cells in dielectric-dependent PBE0. All were quenched with the learned potential PET-MAD. The channel's edges are HSE06's, with spin–orbit coupling. The code is our DFT code, but for the channel's lattice and spin–orbit shift and the permittivity, which are VASP's. The interfaces are abrupt, with no interlayer. A stack has a gap if r²SCAN gives it over 0.3 eV at its one k-point. The others are averaged in, and the barriers are unsound if they are the majority. The optical permittivity is from r²SCAN in VASP.", "check_against_measurements": {"summary": "Barriers for holes were compared with 18 photoemission values from three groups, mostly of simple oxides on GaN. A change of insulator within one group's values was 0.63 eV off, against 1.03 eV for predicting no change, but among the metal oxides alone it was hardly better than predicting no change. Barriers for electrons failed the same check (1.6 eV off, no better than no change), and oxynitrides, the interface's own dipole and the other properties are unchecked.", "properties": {"barrier for holes": {"bar": "missed, with an error in a change of 0.63 eV, where 0.5 was allowed and predicting no change gives 1.03", "least_change_taken_as_resolved": "0.65 eV"}}, "failed": {"barrier for electrons": "an error in a change of 1.63 eV, against a bar of 0.50 and 1.60 for predicting no change"}}, "known_limit": "Against 12 measured cases on GaN and SiC, ten of this method's conduction edges were within about 0.8 eV, as often high as low. MgO's was about 3 eV too low, and that of an oxide of Al and Ti 1.5 eV too high. So a change in the barrier for electrons between insulators was no better than predicting none.", "caveats": ["By our own rule, a cell is partly crystallised if its cations' strongest Bragg peak is over half a perfect crystal's. Glassy ones have 0.15 to 0.4 of it, and some lie between.", "The hybrid's gaps of these glasses can miss those of real films by about 2 eV either way. Silica's is 9.9 eV against a measured 8.9 (Afanas'ev and Stesmans, 2000), and MgO's barriers on GaN are 2.3 eV for holes and 0.1 for electrons, against a measured 1.2 and 2.8 (Supardan and colleagues, 2019)."], "percent_of_stacks_with_a_gap": 100.0, "channel_gap_ev": 3.154, "values": {"electron_barrier_ev": 1.864, "hole_barrier_ev": 1.187, "insulator_gap_ev": 6.206, "density_g_cm3": 4.285, "optical_permittivity": 3.353}, "standard_errors_of_sampling": {"electron_barrier_ev": 0.105, "hole_barrier_ev": 0.112, "insulator_gap_ev": 0.107, "density_g_cm3": 0.037, "optical_permittivity": 0.024}, "partly_crystallised_but_counted_with_the_rest": {"stacks": "0 of 10", "cells_of_the_glass": "0 of 6"}, "definitions": "The barrier for holes is the channel's valence edge less the insulator's, and that for electrons is the insulator's conduction edge less the channel's. By our own rule, the glass's valence edge passes over one filled level for every 20 anions, which in oxides usually puts it 0.2 to 0.7 eV under the highest, and with nitrogen can put it further. Its conduction edge passes over up to as many empty levels that are spread over fewer than ten atoms.", "run_times": ["r²SCAN and HSE06 on the channel's crystal in our DFT code (4 atoms): 11 s on 16 vCPUs (Intel Xeon).", "melt, quench and vibrations of the glass with PET-MAD, 6 runs (105 atoms): 1,989 to 2,184 s each on 4 vCPUs (AMD EPYC).", "r²SCAN relaxation of the glass in our DFT code, 6 runs (105 atoms): 94 to 702 s each on 16 vCPUs (AMD EPYC, Intel Xeon).", "levels of the glass in our DFT code, once with HSE06 and twice with dielectric-dependent PBE0, 6 runs (105 atoms): 182 to 399 s each on 16 vCPUs (AMD EPYC, Intel Xeon).", "melt and quench of the insulator on the channel with PET-MAD, 10 runs (287 atoms): 1,051 to 1,559 s each on 16 vCPUs (AMD EPYC).", "r²SCAN relaxation of the stack in our DFT code, 10 runs (377 atoms): 304 to 1,069 s each on 16 vCPUs (AMD EPYC, Intel Xeon)."]}